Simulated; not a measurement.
{"formula": "K4Al3Si3O12Cl", "space_group": "P-43n", "property": "effective masses", "method": {"name": "r²SCAN without spin–orbit coupling or phonons, as the bare bands' conductivity masses, averaged over each edge's carriers at 300 K", "program": "The DFT code and BoltzTraP2 26.3.1", "known_error": "We have no test on bands as narrow as its holes', whose masses depend strongly on the functional, and whose real carriers often hop as small polarons, while in our tests the electrons' masses of 12 semiconductors were 8% off HSE06's."}, "notes": ["The distance to the next band is the least at one k-point, among the states within 0.1 eV of the edge.", "A density-of-states mass gives the effective density of states at 300 K, and can lie under the conductivity mass where a band isn't parabolic.", "The remaining notes are on the crystal's structure and ground state.", "The gap in r²SCAN is typically 20 to 30% too narrow, by our tests."], "structure": {"cell": {"a": 9.283}, "sites": [["K", "8e", 0.1878, 0.1878, 0.1878], ["Al", "6c", 0.25, 0.5, 0], ["Si", "6d", 0.25, 0, 0.5], ["O", "24i", 0.0207, 0.3557, 0.6536], ["Cl", "2a", 0, 0, 0]], "relaxed_in": "r²SCAN", "starting_structure": "a calculated one from the Materials Project"}, "values": {"electron_mass_mₑ": 0.53, "electron_density_of_states_mass_mₑ": 0.52, "effective_density_of_conduction_states_at_300_K_per_cm3": 9.5e+18, "conduction_bottom_at": "Γ", "distance_to_the_next_conduction_band_eV": 1.57, "hole_mass_mₑ": 12, "hole_density_of_states_mass_mₑ": 9.2, "effective_density_of_valence_states_at_300_K_per_cm3": 7e+20, "valence_top_at": "Γ", "distance_to_the_next_valence_band_eV": 0.0}, "ground_state": {"method": "r²SCAN", "program": "dft", "energy_above_hull_meV_per_atom": 3, "magnetic_order": "none"}, "run_times": {"this_property": ["r²SCAN single point with band energies, 5 runs (46 atoms, 3×3×3 k-mesh): from 17 s (bands at 10 k-points) to 3.7 min (bands at 320 k-points) on 16 vCPUs (AMD EPYC), summing to 8.1 min.", "BoltzTraP2, band interpolation and Boltzmann transport (46 atoms, 19 bands, 52 irreducible k-points): 5 s on 4 vCPUs (AMD EPYC).", "Together these used 2.2 vCPU-hours."]}}